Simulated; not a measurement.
{"material": "β-Al₀.₇₅Ga₁.₂₅O₃/β-Ga₂O₃ on β-Al₀.₂₅Ga₁.₇₅O₃(−201)", "family": "junctions of β-Ga₂O₃'s alloys", "design": {"substrate": "beta-Al0.25Ga1.75O3", "face": "-201", "first": "beta-Al0.75Ga1.25O3", "second": "beta-Ga2O3"}, "junction": "β-Al₀.₇₅Ga₁.₂₅O₃/β-Ga₂O₃ on β-Al₀.₂₅Ga₁.₇₅O₃(−201)", "structure": "β-gallia", "substrate": "β-Al₀.₂₅Ga₁.₇₅O₃", "face": "(−201)", "method": {"program": "dft", "version": "0.2.0 for most permittivities and relaxations of superlattices", "settings": "PAW at 520 eV. Each layer is relaxed in r²SCAN as a strained bulk crystal. Its band edges are those of a dielectric-dependent hybrid, which is PBE0 with its share of exact exchange set once to the inverse of the layer's electronic permittivity in r²SCAN. r²SCAN adds the shifts from a finer k-mesh and from spin–orbit coupling. The potentials at the atoms of an r²SCAN superlattice line up the two layers, whose middles are held while the interfaces relax, and the barriers are the mean of its two interfaces'."}, "check_against_measurements": {"summary": "The barrier for electrons was compared with 10 measured junctions of β-(Al,Ga)₂O₃ on β-Ga₂O₃ (Bhuiyan et al., 2020, 2021 and 2023; Wakabayashi et al., 2018), each a valence offset from photoemission plus measured gaps, with up to 52% Al, which was rounded to eighths. Its mean error was 0.07 eV in a value and 0.12 eV in a change between two junctions, but nine of the ten come from one laboratory and are uncertain by 0.15 to 0.2 eV, and four are on (100), which isn't offered here since its calculated value depends by up to 0.2 eV on where the alloy's cell is cut. The barrier for holes, on which the type of alignment rests, failed its check, and the face's effect, alloys with In or more Al, other substrates and the gaps are unchecked.", "properties": {"barrier for electrons": {"bar": "met", "least_change_taken_as_resolved": "0.2 eV"}}, "failed": {"barrier for holes": "an error in a change of 0.133 eV, against a bar of 0.06 and 0.125 for predicting no change"}}, "warnings": "An alloy is one small ordered cell, the interfaces are undoped, and the atoms don't vibrate. Whether a layer could be grown, or would relax its strain, separate or take another structure, is untested.", "definitions": "The barrier for electrons is the second layer's conduction edge less the first's, and that for holes is the first's valence edge less the second's. Of the four methods, the last is the result, and the only one that the check against measurements speaks of. The substrate only sets the lattice in the plane. Strain is positive under tension, against a lattice that in an alloy is interpolated linearly between calculated ones.", "barriers_from_the_first_layer_into_the_second_eV": {"r²SCAN": {"electrons": -0.532, "holes": 0.046}, "HSE06": {"electrons": -0.495, "holes": 0.043}, "dielectric-dependent hybrid": {"electrons": -0.586, "holes": -0.113}, "that hybrid with spin–orbit coupling": {"electrons": -0.586, "holes": -0.113}}, "calculated_alignment": "straddling (type I)", "layers": [{"material": "β-Al₀.₇₅Ga₁.₂₅O₃", "is_an_ordered_model_of_an_alloy": true, "strains_along_the_cell_vectors_in_the_plane_percent": [0.94, 1.07], "principal_strains_in_the_plane_percent": [0.94, 1.07], "strain_along_the_growth_percent": -0.78, "mean_bonds_A": {"Al–O": 1.947, "Ga–O": 1.998, "Ga–O in tetrahedra": 1.848}, "electronic_permittivity_r2scan": 3.47, "share_of_exact_exchange": 0.289, "orbitals_of_the_edges_r2scan": {"valence": {"O 2p": 0.984, "Ga 3d": 0.01}, "conduction": {"O 2s": 0.307, "O 2p": 0.051, "Al 3s": 0.136, "Ga 4s": 0.497, "Ga 4p": 0.008}}, "gap_eV": {"r²SCAN": 3.55, "HSE06": 4.679, "dielectric-dependent hybrid": 5.817, "that hybrid with spin–orbit coupling": 5.817}, "structure_before_relaxing_A": {"symbols": ["O", "O", "O", "O", "O", "O", "O", "O", "O", "O", "O", "O", "Al", "Al", "Al", "Ga", "Ga", "Ga", "Ga", "Ga"], "cell": [[14.667511, 0.0, 0.0], [0.0, 3.023, 0.0], [3.365011, 0.0, 4.605202]], "positions": [[3.267687, 0.0, 0.999329], [10.601443, 1.5115, 0.999329], [12.987674, 0.0, 1.013145], [5.653919, 1.5115, 1.013145], [8.166814, 0.0, 1.220379], [15.500569, 1.5115, 1.220379], [9.865709, 0.0, 3.384824], [2.531953, 1.5115, 3.384824], [5.044848, 0.0, 3.592058], [12.378604, 1.5115, 3.592058], [14.764835, 0.0, 3.605873], [7.43108, 1.5115, 3.605873], [5.007144, 0.0, 0.027631], [12.3409, 1.5115, 0.027631], [13.025378, 0.0, 4.577571], [5.691623, 1.5115, 4.577571], [14.642965, 0.0, 1.773003], [7.309209, 1.5115, 1.773003], [3.389558, 0.0, 2.832199], [10.723313, 1.5115, 2.832199]]}, "structure_after_relaxing_A": {"symbols": ["O", "O", "O", "O", "O", "O", "O", "O", "O", "O", "O", "O", "Al", "Al", "Al", "Ga", "Ga", "Ga", "Ga", "Ga"], "cell": [[14.667511, 0.0, 0.0], [0.0, 3.023, 0.0], [3.429811, 0.0, 4.596827]], "positions": [[3.347601, -0.0, 0.991423], [10.632115, 1.5115, 0.97944], [12.961628, 0.0, 0.961731], [5.696074, 1.5115, 0.949573], [8.246732, -0.0, 1.173102], [15.502372, 1.5115, 1.213389], [9.895882, 0.0, 3.41426], [2.504552, 1.5115, 3.422813], [5.081046, -0.0, 3.57929], [12.450302, 1.5115, 3.633553], [14.778926, 0.0, 3.632994], [7.526791, 1.5115, 3.603561], [5.028782, -0.0, 0.011759], [12.298306, 1.5115, 0.017785], [13.108822, 0.0, 4.589308], [5.770012, 1.5115, 4.580142], [14.610329, 0.0, 1.768744], [7.355669, 1.5115, 1.738221], [3.393402, -0.0, 2.85734], [10.78388, 1.5115, 2.849846]]}}, {"material": "β-Ga₂O₃", "is_an_ordered_model_of_an_alloy": false, "strains_along_the_cell_vectors_in_the_plane_percent": [-0.47, -0.53], "principal_strains_in_the_plane_percent": [-0.53, -0.47], "strain_along_the_growth_percent": 0.39, "mean_bonds_A": {"Ga–O": 1.993, "Ga–O in tetrahedra": 1.842}, "electronic_permittivity_r2scan": 3.76, "share_of_exact_exchange": 0.266, "orbitals_of_the_edges_r2scan": {"valence": {"O 2p": 0.986, "Ga 3d": 0.007}, "conduction": {"O 2s": 0.32, "O 2p": 0.009, "Ga 4s": 0.658, "Ga 4p": 0.013}}, "gap_eV": {"r²SCAN": 3.064, "HSE06": 4.227, "dielectric-dependent hybrid": 5.117, "that hybrid with spin–orbit coupling": 5.118}, "structure_before_relaxing_A": {"symbols": ["O", "O", "O", "O", "O", "O", "O", "O", "O", "O", "O", "O", "Ga", "Ga", "Ga", "Ga", "Ga", "Ga", "Ga", "Ga"], "cell": [[14.667511, 0.0, 0.0], [0.0, 3.023, 0.0], [3.436905, 0.0, 4.704784]], "positions": [[3.283288, 0.0, 1.020938], [10.617044, 1.5115, 1.020938], [13.003491, 0.0, 1.035052], [5.669735, 1.5115, 1.035052], [8.185865, 0.0, 1.246768], [15.519621, 1.5115, 1.246768], [9.918551, 0.0, 3.458016], [2.584795, 1.5115, 3.458016], [5.100925, 0.0, 3.669731], [12.434681, 1.5115, 3.669731], [14.821129, 0.0, 3.683846], [7.487373, 1.5115, 3.683846], [5.007575, 0.0, 0.028229], [12.341331, 1.5115, 0.028229], [13.096841, 0.0, 4.676555], [5.763085, 1.5115, 4.676555], [14.670644, 0.0, 1.811342], [7.336888, 1.5115, 1.811342], [3.433773, 0.0, 2.893442], [10.767528, 1.5115, 2.893442]]}, "structure_after_relaxing_A": {"symbols": ["O", "O", "O", "O", "O", "O", "O", "O", "O", "O", "O", "O", "Ga", "Ga", "Ga", "Ga", "Ga", "Ga", "Ga", "Ga"], "cell": [[14.667511, 0.0, 0.0], [0.0, 3.023, 0.0], [3.411629, 0.0, 4.708847]], "positions": [[3.278604, 0.0, 1.019244], [10.61236, 1.5115, 1.019244], [13.001489, 0.0, 1.038596], [5.667734, 1.5115, 1.038596], [8.178199, 0.0, 1.242697], [15.511955, 1.5115, 1.242697], [9.900941, 0.0, 3.466151], [2.567186, 1.5115, 3.466151], [5.077651, -0.0, 3.670251], [12.411407, 1.5115, 3.670251], [14.800536, 0.0, 3.689603], [7.466781, 1.5115, 3.689603], [5.018521, 0.0, 0.01266], [12.352277, 1.5115, 0.01266], [13.060619, 0.0, 4.696187], [5.726863, 1.5115, 4.696187], [14.653592, 0.0, 1.829856], [7.319836, 1.5115, 1.829856], [3.425548, 0.0, 2.878992], [10.759304, 1.5115, 2.878992]]}}], "superlattice": {"thicknesses_A": {"β-Al₀.₇₅Ga₁.₂₅O₃": 13.8, "β-Ga₂O₃": 14.1}, "atoms_held": [1, 4, 7, 10, 13, 16, 19, 22, 25, 28, 31, 34, 37, 40, 43, 46, 49, 52, 55, 58, 61, 64, 67, 70, 73, 76, 79, 82, 85, 88, 91, 94, 97, 100, 103, 106, 109, 112, 115, 118], "structure_before_relaxing_A": {"symbols": ["O", "O", "O", "O", "O", "O", "O", "O", "O", "O", "O", "O", "O", "O", "O", "O", "O", "O", "O", "O", "O", "O", "O", "O", "O", "O", "O", "O", "O", "O", "O", "O", "O", "O", "O", "O", "Al", "Al", "Al", "Al", "Al", "Al", "Al", "Al", "Al", "Ga", "Ga", "Ga", "Ga", "Ga", "Ga", "Ga", "Ga", "Ga", "Ga", "Ga", "Ga", "Ga", "Ga", "Ga", "O", "O", "O", "O", "O", "O", "O", "O", "O", "O", "O", "O", "O", "O", "O", "O", "O", "O", "O", "O", "O", "O", "O", "O", "O", "O", "O", "O", "O", "O", "O", "O", "O", "O", "O", "O", "Ga", "Ga", "Ga", "Ga", "Ga", "Ga", "Ga", "Ga", "Ga", "Ga", "Ga", "Ga", "Ga", "Ga", "Ga", "Ga", "Ga", "Ga", "Ga", "Ga", "Ga", "Ga", "Ga", "Ga"], "cell": [[14.667511, 0.0, 0.0], [0.0, 3.023, 0.0], [5.856809, 0.0, 27.917022]], "positions": [[3.347601, 0.0, 0.991423], [6.777412, 0.0, 5.58825], [10.207223, 0.0, 10.185077], [10.632115, 1.5115, 0.97944], [14.061926, 1.5115, 5.576267], [2.824226, 1.5115, 10.173094], [12.961628, 0.0, 0.961731], [1.723928, 0.0, 5.558558], [5.153739, 0.0, 10.155385], [5.696074, 1.5115, 0.949573], [9.125885, 1.5115, 5.5464], [12.555696, 1.5115, 10.143227], [8.246732, 0.0, 1.173102], [11.676543, 0.0, 5.769929], [15.106354, 0.0, 10.366756], [0.834861, 1.5115, 1.213389], [4.264672, 1.5115, 5.810216], [7.694483, 1.5115, 10.407043], [9.895882, 0.0, 3.41426], [13.325693, 0.0, 8.011087], [16.755504, 0.0, 12.607914], [2.504552, 1.5115, 3.422813], [5.934363, 1.5115, 8.01964], [9.364174, 1.5115, 12.616467], [5.081046, 0.0, 3.57929], [8.510857, 0.0, 8.176117], [11.940668, 0.0, 12.772944], [12.450302, 1.5115, 3.633553], [15.880113, 1.5115, 8.23038], [4.642413, 1.5115, 12.827207], [14.778926, 0.0, 3.632994], [3.541226, 0.0, 8.229821], [6.971037, 0.0, 12.826648], [7.526791, 1.5115, 3.603561], [10.956602, 1.5115, 8.200388], [14.386413, 1.5115, 12.797215], [5.028782, 0.0, 0.011759], [8.458593, 0.0, 4.608586], [11.888404, 0.0, 9.205413], [12.298306, 1.5115, 0.017785], [1.060606, 1.5115, 4.614612], [4.490417, 1.5115, 9.211439], [13.108822, 0.0, 4.589308], [16.538633, 0.0, 9.186135], [5.300933, 0.0, 13.782962], [5.770012, 1.5115, 4.580142], [9.199823, 1.5115, 9.176969], [12.629634, 1.5115, 13.773796], [14.610329, 0.0, 1.768744], [3.372629, 0.0, 6.365571], [6.80244, 0.0, 10.962398], [7.355669, 1.5115, 1.738221], [10.78548, 1.5115, 6.335048], [14.215291, 1.5115, 10.931875], [3.393402, 0.0, 2.85734], [6.823213, 0.0, 7.454167], [10.253024, 0.0, 12.050994], [10.78388, 1.5115, 2.849846], [14.213691, 1.5115, 7.446673], [2.975991, 1.5115, 12.0435], [13.568037, 0.0, 14.809725], [16.979666, 0.0, 19.518572], [5.723784, 0.0, 24.227419], [6.234282, 1.5115, 14.809725], [9.645911, 1.5115, 19.518572], [13.05754, 1.5115, 24.227419], [8.623411, 0.0, 14.829077], [12.03504, 0.0, 19.537924], [15.446669, 0.0, 24.246771], [15.957167, 1.5115, 14.829077], [4.701285, 1.5115, 19.537924], [8.112914, 1.5115, 24.246771], [3.800121, 0.0, 15.033178], [7.21175, 0.0, 19.742025], [10.623379, 0.0, 24.450872], [11.133877, 1.5115, 15.033178], [14.545506, 1.5115, 19.742025], [17.957135, 1.5115, 24.450872], [5.522863, 0.0, 17.256632], [8.934492, 0.0, 21.965479], [12.346121, 0.0, 26.674326], [12.856619, 1.5115, 17.256632], [16.268248, 1.5115, 21.965479], [19.679877, 1.5115, 26.674326], [15.367084, 0.0, 17.460732], [18.778713, 0.0, 22.169579], [7.522831, 0.0, 26.878426], [8.033329, 1.5115, 17.460732], [11.444958, 1.5115, 22.169579], [14.856587, 1.5115, 26.878426], [10.422458, 0.0, 17.480084], [13.834087, 0.0, 22.188931], [17.245716, 0.0, 26.897778], [17.756214, 1.5115, 17.480084], [6.500332, 1.5115, 22.188931], [9.911961, 1.5115, 26.897778], [15.307954, 0.0, 13.803141], [4.052072, 0.0, 18.511988], [7.463701, 0.0, 23.220835], [7.974199, 1.5115, 13.803141], [11.385828, 1.5115, 18.511988], [14.797457, 1.5115, 23.220835], [8.682541, 0.0, 18.486668], [12.09417, 0.0, 23.195515], [15.505799, 0.0, 27.904362], [16.016296, 1.5115, 18.486668], [19.427925, 1.5115, 23.195515], [8.172043, 1.5115, 27.904362], [10.275514, 0.0, 15.620337], [13.687143, 0.0, 20.329184], [17.098772, 0.0, 25.038031], [17.609269, 1.5115, 15.620337], [6.353387, 1.5115, 20.329184], [9.765016, 1.5115, 25.038031], [13.714981, 0.0, 16.669473], [17.12661, 0.0, 21.37832], [5.870728, 0.0, 26.087167], [6.381226, 1.5115, 16.669473], [9.792855, 1.5115, 21.37832], [13.204484, 1.5115, 26.087167]]}, "structure_after_relaxing_A": {"symbols": ["O", "O", "O", "O", "O", "O", "O", "O", "O", "O", "O", "O", "O", "O", "O", "O", "O", "O", "O", "O", "O", "O", "O", "O", "O", "O", "O", "O", "O", "O", "O", "O", "O", "O", "O", "O", "Al", "Al", "Al", "Al", "Al", "Al", "Al", "Al", "Al", "Ga", "Ga", "Ga", "Ga", "Ga", "Ga", "Ga", "Ga", "Ga", "Ga", "Ga", "Ga", "Ga", "Ga", "Ga", "O", "O", "O", "O", "O", "O", "O", "O", "O", "O", "O", "O", "O", "O", "O", "O", "O", "O", "O", "O", "O", "O", "O", "O", "O", "O", "O", "O", "O", "O", "O", "O", "O", "O", "O", "O", "Ga", "Ga", "Ga", "Ga", "Ga", "Ga", "Ga", "Ga", "Ga", "Ga", "Ga", "Ga", "Ga", "Ga", "Ga", "Ga", "Ga", "Ga", "Ga", "Ga", "Ga", "Ga", "Ga", "Ga"], "cell": [[14.667511, 0.0, 0.0], [0.0, 3.023, 0.0], [5.856809, 0.0, 27.917022]], "positions": [[3.338378, 0.0, 0.97171], [6.777412, 0.0, 5.58825], [10.210597, 0.0, 10.175142], [10.686316, 1.5115, 0.968374], [14.061926, 1.5115, 5.576267], [2.826132, 1.5115, 10.163586], [12.998721, 0.0, 0.929468], [1.723928, 0.0, 5.558558], [5.148781, 0.0, 10.159397], [5.673483, 1.5115, 0.927718], [9.125885, 1.5115, 5.5464], [12.550714, 1.5115, 10.141327], [8.194127, 0.0, 1.184573], [11.676543, 0.0, 5.769929], [15.106242, 0.0, 10.370371], [0.851676, 1.5115, 1.202978], [4.264672, 1.5115, 5.810216], [7.694385, 1.5115, 10.414031], [9.892998, 0.0, 3.40286], [13.325693, 0.0, 8.011087], [16.797024, 0.0, 12.589235], [2.507801, 1.5115, 3.41957], [5.934363, 1.5115, 8.01964], [9.40983, 1.5115, 12.596354], [5.079896, 0.0, 3.570648], [8.510857, 0.0, 8.176117], [11.948061, 0.0, 12.793679], [12.449922, 1.5115, 3.632664], [15.880113, 1.5115, 8.23038], [4.631523, 1.5115, 12.861667], [14.781161, 0.0, 3.628056], [3.541226, 0.0, 8.229821], [6.925557, 0.0, 12.832056], [7.519934, 1.5115, 3.608824], [10.956602, 1.5115, 8.200388], [14.34771, 1.5115, 12.793654], [5.01511, 0.0, -0.012141], [8.458593, 0.0, 4.608586], [11.886956, 0.0, 9.19872], [12.345892, 1.5115, -0.019145], [1.060606, 1.5115, 4.614612], [4.489961, 1.5115, 9.206658], [13.108587, 0.0, 4.584906], [16.538633, 0.0, 9.186135], [5.270109, 0.0, 13.820663], [5.765935, 1.5115, 4.579631], [9.199823, 1.5115, 9.176969], [12.612782, 1.5115, 13.808513], [14.629769, 0.0, 1.759257], [3.372629, 0.0, 6.365571], [6.798507, 0.0, 10.967958], [7.314174, 1.5115, 1.747852], [10.78548, 1.5115, 6.335048], [14.209389, 1.5115, 10.930394], [3.391073, 0.0, 2.838874], [6.823213, 0.0, 7.454167], [10.287826, 0.0, 12.035974], [10.786795, 1.5115, 2.840088], [14.213691, 1.5115, 7.446673], [3.002354, 1.5115, 12.026965], [13.576665, 0.0, 14.829863], [16.979666, 0.0, 19.518572], [5.72032, 0.0, 24.237521], [6.183442, 1.5115, 14.821065], [9.645911, 1.5115, 19.518572], [13.053891, 1.5115, 24.238106], [8.590495, 0.0, 14.857778], [12.03504, 0.0, 19.537924], [15.451054, 0.0, 24.24406], [15.979776, 1.5115, 14.847012], [4.701285, 1.5115, 19.537924], [8.117509, 1.5115, 24.247465], [3.84869, 0.0, 15.021805], [7.21175, 0.0, 19.742025], [10.621794, 0.0, 24.446555], [11.118775, 1.5115, 15.04535], [14.545506, 1.5115, 19.742025], [17.95687, 1.5115, 24.445525], [5.527163, 0.0, 17.26814], [8.934492, 0.0, 21.965479], [12.30012, 0.0, 26.692494], [12.854918, 1.5115, 17.260777], [16.268248, 1.5115, 21.965479], [19.634454, 1.5115, 26.693968], [15.369511, 0.0, 17.468627], [18.778713, 0.0, 22.169579], [7.513812, 0.0, 26.858789], [8.034924, 1.5115, 17.460614], [11.444958, 1.5115, 22.169579], [14.858235, 1.5115, 26.851289], [10.420851, 0.0, 17.485358], [13.834087, 0.0, 22.188931], [17.285907, 0.0, 26.893757], [17.763018, 1.5115, 17.473787], [6.500332, 1.5115, 22.188931], [9.946602, 1.5115, 26.900232], [15.318629, 0.0, 13.826698], [4.052072, 0.0, 18.511988], [7.464941, 0.0, 23.227269], [7.928621, 1.5115, 13.839319], [11.385828, 1.5115, 18.511988], [14.797031, 1.5115, 23.226597], [8.682159, 0.0, 18.490494], [12.09417, 0.0, 23.195515], [15.532514, 0.0, 27.869057], [16.020429, 1.5115, 18.487847], [19.427925, 1.5115, 23.195515], [8.187932, 1.5115, 27.870371], [10.256793, 0.0, 15.630312], [13.687143, 0.0, 20.329184], [17.101949, 0.0, 25.034761], [17.64751, 1.5115, 15.610595], [6.353387, 1.5115, 20.329184], [9.769861, 1.5115, 25.038835], [13.717909, 0.0, 16.688164], [17.12661, 0.0, 21.37832], [5.83561, 0.0, 26.102339], [6.379592, 1.5115, 16.677597], [9.792855, 1.5115, 21.37832], [13.174704, 1.5115, 26.104894]]}}, "run_times": ["r²SCAN relaxation of a strained layer in the DFT code, 2 runs (20 atoms): 17 to 31 s each on 16 vCPUs (AMD EPYC).", "r²SCAN bands and permittivity of a strained layer in the DFT code, 2 runs (20 atoms): 127 to 167 s each on 16 vCPUs (AMD EPYC).", "r²SCAN, HSE06, dielectric-dependent hybrid and spin–orbit levels of a strained layer in the DFT code, 2 runs (20 atoms): 42 to 62 s each on 16 vCPUs (AMD EPYC).", "r²SCAN relaxation of the superlattice (120 atoms): 62 s on 16 vCPUs (AMD EPYC)."]}